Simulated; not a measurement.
{"material": "amorphous Zr₀.₇Ti₀.₃O₂ on Ge", "family": "amorphous insulators on silicon, germanium and other cubic channels", "design": {"channel": "Ge", "host": "Zr", "guest": "Ti", "share": 0.3, "nitrogen": 0}, "what": "one cell of amorphous Zr₀.₇Ti₀.₃O₂", "formula": "Ti10Zr23O66", "method": "Quenched from the melt with the learned potential PET-MAD, which also gave the vibrations, and relaxed with its cell in r²SCAN (our DFT code). The gap with vibrations is from one snapshot, so its difference from the gap at rest is noisy. A gap is at Γ. It passes over one filled level for every 20 anions, and up to as many empty ones that are spread over fewer than ten atoms. The optical permittivity is from r²SCAN in VASP.", "check_against_measurements": {"summary": "This method failed its check, against internal photoemission from one group on 12 channels and photoemission from seven groups on silicon. Between channels, a change in the insulator's conduction edge over the channel's valence edge was 0.68 eV off (root mean square), where 0.5 was allowed and predicting no change gives 0.70. A change of insulator was 0.69 eV off for electrons, against 0.64, and 0.87 for holes, against 0.92. Without silica, both were about twice as far off as predicting no change. Against internal photoemission, the conduction edges of insulators other than silica lay 0.5 eV too low on silicon, on average, and 0.5 eV too high on germanium. Barriers for holes were 0.7 eV too high on average, and Al₂O₃'s and HfO₂'s on silicon 0.9 to 2.3 eV too high. Nine of the alloy channels weren't compared, SiGe among them. The channel's gap, which the barrier for electrons subtracts, is unchecked, as are the density, the permittivity and the bonds.", "properties": {}}, "caveats": ["By our own rule, a cell is partly crystallised if its cations' strongest Bragg peak is over half a perfect crystal's. Glassy ones have 0.15 to 0.4 of it, and some lie between.", "The hybrid's gaps of these glasses can miss those of real films by about 2 eV either way. Silica's is 9.9 eV against a measured 8.9 (Afanas'ev and Stesmans, 2000)."], "quench_ps": 14.1, "partly_crystallised": false, "density_g_cm3": 4.782, "optical_permittivity_zz": 4.665, "gap_ev": {"r2scan": 3.781, "hse06": 5.012, "dielectric_dependent_pbe0": 5.434, "dielectric_dependent_pbe0_with_vibrations": 5.273}, "cations": {"Ti": {"anions_around": 5.8, "median_bond_angstrom": 1.924}, "Zr": {"anions_around": 6.435, "median_bond_angstrom": 2.128}}, "largest_force_left_ev_angstrom": 0.054, "structure_from_learned_potential": {"lattice_angstrom": [[10.943, 0.0, 0.0], [0.0, 10.943, 0.0], [0.0, 0.0, 10.943]], "sites_fractional": [["O", 0.8721, 0.9878, 0.3652], ["O", 0.3753, 0.5377, 0.8276], ["O", 0.906, 0.1042, 0.688], ["Ti", 0.5019, 0.0656, 0.8897], ["Ti", 0.3819, 0.7253, 0.066], ["O", 0.545, 0.9009, 0.8501], ["Zr", 0.7365, 0.6478, 0.6528], ["Ti", 0.8814, 0.0808, 0.4975], ["O", 0.3158, 0.3041, 0.8216], ["O", 0.0966, 0.9447, 0.968], ["Zr", 0.6374, 0.93, 0.6786], ["O", 0.4417, 0.5783, 0.4735], ["O", 0.5692, 0.5705, 0.68], ["Ti", 0.0266, 0.0135, 0.1195], ["O", 0.632, 0.0232, 0.0178], ["O", 0.2632, 0.7675, 0.5997], ["O", 0.4582, 0.1443, 0.2662], ["Zr", 0.1443, 0.7687, 0.9186], ["O", 0.0862, 0.9388, 0.2514], ["O", 0.0154, 0.3024, 0.5986], ["Zr", 0.2429, 0.1569, 0.9411], ["Zr", 0.6995, 0.8438, 0.9688], ["O", 0.7786, 0.9287, 0.8084], ["O", 0.3442, 0.0748, 0.8077], ["O", 0.0173, 0.3982, 0.1286], ["O", 0.2426, 0.4189, 0.3096], ["O", 0.3141, 0.1012, 0.5365], ["O", 0.5972, 0.47, 0.9289], ["Zr", 0.4304, 0.4094, 0.9677], ["O", 0.7325, 0.7986, 0.5601], ["Zr", 0.952, 0.9893, 0.8378], ["O", 0.6852, 0.7206, 0.8121], ["Ti", 0.6959, 0.6824, 0.2055], ["O", 0.9165, 0.5977, 0.6799], ["Ti", 0.9551, 0.244, 0.7636], ["Zr", 0.1, 0.7144, 0.6168], ["Zr", 0.9083, 0.5384, 0.0892], ["O", 0.9253, 0.1403, 0.164], ["O", 0.128, 0.2187, 0.3581], ["Zr", 0.7144, 0.8993, 0.385], ["O", 0.7239, 0.5087, 0.5184], ["O", 0.0765, 0.1496, 0.8454], ["Zr", 0.4902, 0.6986, 0.8055], ["Zr", 0.2362, 0.4575, 0.7361], ["Zr", 0.5114, 0.9947, 0.1772], ["Zr", 0.8524, 0.3729, 0.5381], ["O", 0.7893, 0.7306, 0.3472], ["O", 0.197, 0.7462, 0.095], ["O", 0.5506, 0.09, 0.7095], ["O", 0.6844, 0.0937, 0.2323], ["O", 0.7235, 0.0225, 0.5358], ["O", 0.2637, 0.8825, 0.3912], ["O", 0.3067, 0.6672, 0.3204], ["O", 0.971, 0.4691, 0.4242], ["O", 0.4984, 0.8013, 0.6422], ["O", 0.366, 0.5563, 0.0903], ["Zr", 0.1609, 0.765, 0.277], ["Ti", 0.9219, 0.6185, 0.354], ["O", 0.5199, 0.3298, 0.6193], ["O", 0.0133, 0.6434, 0.2203], ["Zr", 0.3951, 0.1964, 0.6654], ["O", 0.4845, 0.3719, 0.1497], ["O", 0.8557, 0.4675, 0.9236], ["O", 0.5465, 0.3915, 0.3757], ["O", 0.0383, 0.8396, 0.7612], ["O", 0.2702, 0.3142, 0.0435], ["O", 0.8095, 0.344, 0.7227], ["O", 0.8188, 0.2311, 0.4411], ["O", 0.6645, 0.8549, 0.1879], ["O", 0.5486, 0.6299, 0.2421], ["O", 0.1528, 0.1282, 0.1074], ["O", 0.0454, 0.0211, 0.5231], ["O", 0.8438, 0.1877, 0.9075], ["O", 0.0685, 0.3984, 0.8114], ["O", 0.1593, 0.5361, 0.5753], ["O", 0.0359, 0.7214, 0.4375], ["O", 0.8011, 0.5357, 0.2393], ["Ti", 0.9784, 0.5384, 0.8269], ["Zr", 0.1847, 0.0479, 0.4237], ["O", 0.1397, 0.6223, 0.7857], ["O", 0.8724, 0.9623, 0.0225], ["O", 0.328, 0.7649, 0.9006], ["O", 0.7776, 0.6898, 0.0559], ["Zr", 0.1522, 0.3021, 0.1854], ["O", 0.3993, 0.0685, 0.0275], ["Zr", 0.1456, 0.3802, 0.4708], ["Zr", 0.3987, 0.7717, 0.4687], ["Zr", 0.5914, 0.2645, 0.2488], ["Ti", 0.7819, 0.1223, 0.0859], ["O", 0.0053, 0.6431, 0.9622], ["O", 0.7132, 0.2801, 0.088], ["O", 0.5378, 0.7272, 0.9951], ["O", 0.5429, 0.239, 0.9013], ["Ti", 0.5515, 0.4664, 0.5389], ["O", 0.3996, 0.853, 0.1681], ["O", 0.2751, 0.3389, 0.5921], ["Zr", 0.4153, 0.5081, 0.2783], ["Zr", 0.7083, 0.3309, 0.8966], ["O", 0.528, 0.8896, 0.3962]]}, "structure_after_r2scan": {"lattice_angstrom": [[10.514, -0.211, -0.341], [-0.211, 10.998, 0.06], [-0.341, 0.06, 10.925]], "sites_fractional": [["O", 0.9159, 0.022, 0.3991], ["O", 0.3734, 0.5042, 0.832], ["O", 0.8754, 0.13, 0.7057], ["Ti", 0.5155, 0.052, 0.874], ["Ti", 0.399, 0.721, 0.0971], ["O", 0.5574, 0.8965, 0.8371], ["Zr", 0.728, 0.6676, 0.6488], ["Ti", 0.8881, 0.1228, 0.5284], ["O", 0.2635, 0.2617, 0.7856], ["O", 0.1389, 0.9483, 0.9325], ["Zr", 0.6288, 0.9328, 0.649], ["O", 0.4393, 0.5743, 0.4884], ["O", 0.5965, 0.533, 0.714], ["Ti", 0.0393, 0.0068, 0.0863], ["O", 0.6555, 0.0331, 0.0104], ["O", 0.2817, 0.7531, 0.6103], ["O", 0.4765, 0.1378, 0.2726], ["Zr", 0.1624, 0.7573, 0.9111], ["O", 0.0612, 0.9278, 0.2299], ["O", 0.9972, 0.2759, 0.5471], ["Zr", 0.2445, 0.1321, 0.9286], ["Zr", 0.7331, 0.8548, 0.9454], ["O", 0.7909, 0.9196, 0.7706], ["O", 0.3464, 0.0548, 0.7948], ["O", 0.0046, 0.3998, 0.1127], ["O", 0.2318, 0.4069, 0.2931], ["O", 0.2857, 0.1031, 0.5273], ["O", 0.5866, 0.5016, 0.9476], ["Zr", 0.4271, 0.4032, 0.0069], ["O", 0.7643, 0.8163, 0.5541], ["Zr", 0.98, 0.9806, 0.7824], ["O", 0.7114, 0.704, 0.8314], ["Ti", 0.6865, 0.7047, 0.1918], ["O", 0.9119, 0.5976, 0.6652], ["Ti", 0.9159, 0.2522, 0.8129], ["Zr", 0.1052, 0.6957, 0.6109], ["Zr", 0.8923, 0.5403, 0.0784], ["O", 0.9513, 0.1482, 0.1267], ["O", 0.1183, 0.2016, 0.3447], ["Zr", 0.7424, 0.9174, 0.3875], ["O", 0.706, 0.5257, 0.5154], ["O", 0.0449, 0.1474, 0.8758], ["Zr", 0.5149, 0.656, 0.8432], ["Zr", 0.2241, 0.4362, 0.7333], ["Zr", 0.5199, 0.0046, 0.1666], ["Zr", 0.847, 0.3983, 0.5316], ["O", 0.7997, 0.7463, 0.3374], ["O", 0.2069, 0.7503, 0.0925], ["O", 0.5547, 0.0926, 0.7087], ["O", 0.7068, 0.096, 0.2381], ["O", 0.7277, 0.047, 0.5276], ["O", 0.2465, 0.8852, 0.4036], ["O", 0.3053, 0.668, 0.3266], ["O", 0.9664, 0.472, 0.4066], ["O", 0.5409, 0.7532, 0.6507], ["O", 0.3568, 0.5512, 0.1015], ["Zr", 0.1595, 0.7696, 0.269], ["Ti", 0.9174, 0.6221, 0.3402], ["O", 0.5334, 0.3225, 0.6618], ["O", 0.0147, 0.6405, 0.2119], ["Zr", 0.3807, 0.1901, 0.6605], ["O", 0.4959, 0.3777, 0.18], ["O", 0.8317, 0.4782, 0.906], ["O", 0.5213, 0.3767, 0.4054], ["O", 0.0526, 0.8155, 0.746], ["O", 0.2579, 0.3051, 0.0255], ["O", 0.8062, 0.357, 0.7066], ["O", 0.7633, 0.2661, 0.4375], ["O", 0.6595, 0.8734, 0.2158], ["O", 0.5324, 0.6458, 0.2441], ["O", 0.1831, 0.1075, 0.1077], ["O", 0.0389, 0.0244, 0.5969], ["O", 0.7879, 0.2341, 0.9156], ["O", 0.0454, 0.3899, 0.807], ["O", 0.1412, 0.5156, 0.5747], ["O", 0.0416, 0.7232, 0.4317], ["O", 0.7822, 0.5508, 0.2265], ["Ti", 0.9684, 0.5383, 0.8195], ["Zr", 0.137, 0.0306, 0.4333], ["O", 0.1448, 0.6056, 0.7862], ["O", 0.9058, 0.9449, 0.9773], ["O", 0.3523, 0.7349, 0.9158], ["O", 0.8005, 0.7205, 0.0662], ["Zr", 0.1303, 0.2799, 0.1665], ["O", 0.4132, 0.059, 0.0135], ["Zr", 0.1417, 0.3664, 0.4516], ["Zr", 0.4009, 0.7655, 0.4774], ["Zr", 0.617, 0.2623, 0.2887], ["Ti", 0.7774, 0.1614, 0.091], ["O", 0.0068, 0.6391, 0.9548], ["O", 0.726, 0.3023, 0.1389], ["O", 0.5641, 0.74, 0.0269], ["O", 0.5185, 0.2646, 0.9073], ["Ti", 0.539, 0.4553, 0.5535], ["O", 0.4036, 0.8597, 0.1894], ["O", 0.2934, 0.3502, 0.5737], ["Zr", 0.41, 0.5037, 0.2921], ["Zr", 0.6525, 0.3744, 0.8294], ["O", 0.5466, 0.894, 0.4584]]}, "run_times": ["r²SCAN and HSE06 on the channel's crystal in our DFT code (8 atoms): 44 s on 16 vCPUs (Intel Xeon).", "melt, quench and vibrations of the glass with PET-MAD, 6 runs (99 atoms): 1,515 to 1,631 s each on 4 vCPUs (AMD EPYC).", "r²SCAN relaxation of the glass in our DFT code, 6 runs (99 atoms): 95 to 451 s each on 16 vCPUs (AMD EPYC, Intel Xeon).", "levels of the glass in our DFT code, once with HSE06 and twice with dielectric-dependent PBE0, 6 runs (99 atoms): 178 to 382 s each on 16 vCPUs (AMD EPYC, Intel Xeon).", "melt and quench of the insulator on the channel with PET-MAD, 10 runs (224 atoms): 711 to 2,291 s each on 16 vCPUs (AMD EPYC, Intel Xeon).", "r²SCAN relaxation of the stack in our DFT code, 10 runs (224 atoms): 190 to 788 s each on 16 vCPUs (AMD EPYC, Intel Xeon)."]}